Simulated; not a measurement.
{"formula": "Al2SbAs", "space_group": "P-4m2", "property": "a dopant's or impurity's charge states, levels and formation energy", "of": {"defect": "interstitial B"}, "series": ["Guests between the atoms in Al2SbAs (P-4m2)", "B between the atoms in different crystals"], "results": {"r²SCAN+rVV10": {"method": {"name": "r²SCAN+rVV10 supercell at one k-point, searched from several starting structures in PBEsol, corrected for its size, and set against HSE06's band edges, with the energies of the states that are stable or nearly so from a larger supercell of 96 atoms at four k-points", "program": "VASP 6.6.1 for the supercells and the alignment of the band edges, and our DFT code for the host's permittivities, gap in HSE06 and competing phases, with our own scripts for the search, the relaxations and the size correction", "known_error": "As it's run here, against 10 measured levels of interstitials (all in Si or Ge), this method was 0.08 eV off on average, or 7% of the gap (18% at worst), where guessing mid-gap is 27% off. Any that it didn't find in the gap (2) count as at its edge. That passed our mark. The tests of the method as it's run here weren't blind: the calculation, and our rules for which values count, were refined after results on those cases had been seen, though nothing was fitted to them. Formation energies were checked only for 8 interstitial 3d metals in Si, and were 0.43 eV (16%) from measured ones on average, and mostly too low.", "formation_energies": "They are VASP's, all raised by 0.01 eV, which is our DFT code's difference from it on single points at a charge of 0, each with its own elements. That is because VASP's PAW files here are lighter."}, "values": {"host_band_gap_in_HSE06_eV": 1.33, "stable_charges": [1, 0, -1], "transition_levels": [{"charges": "+1/0", "above_valence_band_eV": 0.44, "below_conduction_band_eV": 0.89}, {"charges": "0/-1", "above_valence_band_eV": 1.18, "below_conduction_band_eV": 0.16}], "formation_energy_with_fermi_level_at_valence_band_top_eV": {"+2": 3.17, "+1": 3.11, "0": 3.55, "-1": 4.73}, "formation_energy_with_fermi_level_in_mid_gap_eV": 3.55, "growth_for_these_energies": {"favours_the_defect": "most", "chemical_potentials_from_elements_at_0_K_eV": {"B": -0.06}, "in_equilibrium_with": ["the phases into which the crystal would decompose, in its place", "solid Al₂₃B₅₀ from the Materials Project", "solid B₆As from the Materials Project", "solid AlAs from the Materials Project"]}, "unpaired_electrons": {"+1": 0, "0": 1, "-1": 0}, "capture_of_a_carrier": {"charge_before": 1, "captures": "electron", "zero_phonon_line_eV": 0.89, "relaxation_energy_eV": null, "mean_phonon_energy_meV": null, "huang_rhys_factor": null, "classical_barrier_to_nonradiative_capture_eV": null, "emission_peak_if_radiative_eV": null, "emission_width_at_300_K_eV": null}}, "bader_charges": {"method": "Bader's partition of r²SCAN+rVV10's density in our DFT code, on VASP's structures and spins, in units of e. They are usually much smaller than formal charges.", "by_the_cell's_charge": {"+1": {"guest": -0.94, "nearest_neighbours": [{"element": "Al", "count": 1, "mean_charge": 1.82, "in_the_perfect_crystal": 1.99}, {"element": "Sb", "count": 2, "mean_charge": -1.27, "in_the_perfect_crystal": -1.91}, {"element": "As", "count": 1, "mean_charge": -1.52, "in_the_perfect_crystal": -2.06}]}, "0": {"guest": -1.1, "nearest_neighbours": [{"element": "Al", "count": 2, "mean_charge": 2.03, "in_the_perfect_crystal": 1.99}, {"element": "As", "count": 1, "mean_charge": -1.19, "in_the_perfect_crystal": -2.06}]}, "−1": {"guest": -1.29, "nearest_neighbours": [{"element": "Al", "count": 2, "mean_charge": 2.01, "in_the_perfect_crystal": 1.99}, {"element": "As", "count": 1, "mean_charge": -1.38, "in_the_perfect_crystal": -2.06}]}}}, "second_code": {"method": "Our DFT code repeated the stable states in r²SCAN+rVV10 as single points on VASP's structures and spins, with its own PAW files and its own energies of the elements. It then searched each for a lower electronic state, with the spin free and the atoms held. The structures, the band edges, any change in a larger supercell and any hydrogen-like estimate are taken from the first calculation, so those aren't checked.", "levels_above_valence_band": {"(+1/0)": {"VASP_eV": 0.44, "dft_eV": 0.47, "difference_as_percent_of_the_gap": 2.0}, "(0/−1)": {"VASP_eV": 1.18, "dft_eV": 1.19, "difference_as_percent_of_the_gap": 0.8}}, "formation_energy_from_the_elements_in_mid_gap": {"VASP_eV": 3.48, "dft_eV": 3.49, "difference_as_percent": 0.3}, "search_by_charge": {"+1": "It found no state more than 0.05 eV lower.", "0": "It found no state more than 0.05 eV lower.", "−1": "It found no state more than 0.05 eV lower."}}, "g0w0": {"method": "Our DFT code ran G₀W₀ from r²SCAN, without spin–orbit coupling, on the host's own cell, with a k-mesh of 4×4×3, and on the defect's closed shells, with the supercell's 48 sites and one k-point. A closed shell's quasiparticle gives the level with the atoms held, and our own code corrects that for the cell's size, taking its charge as a point. VASP's energy of the relaxation that follows is added where an electron leaves, and subtracted where one arrives. A level that takes several electrons at once is the mean of its steps. These levels weren't converged in the cell's size or checked against measurements, and a d or f level can depend strongly on the functional from which G₀W₀ starts.", "host's_gap_eV": 1.6, "levels": {"(+1/0)": {"r²SCAN+rVV10's_level_as_percent_of_HSE06's_gap": 33, "G₀W₀'s_level_above_its_valence_band_eV": 0.59, "as_percent_of_its_gap": 37, "steps": [{"from_charge": 1, "to_charge": 0, "G₀W₀'s_level_with_the_atoms_held_eV": 1.67, "r²SCAN+rVV10's_relaxation_energy_eV": 1.02, "change_in_a_larger_supercell_eV": -0.06, "doubt": "With the atoms held in the first supercell, the carrier may be mixed with its band, so this relaxation energy isn't settled, and the level is less sure."}]}, "(0/−1)": {"r²SCAN+rVV10's_level_as_percent_of_HSE06's_gap": 88, "G₀W₀'s_level_above_its_valence_band_eV": 1.29, "as_percent_of_its_gap": 80, "steps": [{"from_charge": -1, "to_charge": 0, "G₀W₀'s_level_with_the_atoms_held_eV": 0.88, "r²SCAN+rVV10's_relaxation_energy_eV": 0.33, "change_in_a_larger_supercell_eV": 0.08}]}}}}, "HSE06": {"method": {"name": "HSE06 supercell at one k-point, with the atoms relaxed from where r²SCAN+rVV10 left them after a search in PBEsol, and corrected for its size, with r²SCAN+rVV10's changes of energy in a larger supercell of 96 atoms at four k-points", "program": "Our DFT code, after the semilocal runs in VASP 6.6.1, with our own scripts for the search, the relaxations and the size correction", "known_error": "As it's run here, against 9 measured levels of interstitials (all in Si or Ge), this method was 0.13 eV off on average, or 12% of the gap (28% at worst), where guessing mid-gap is 26% off. Any that it didn't find in the gap (2) count as at its edge. That missed our pass mark, since it lacked over a fifth of the levels. It gave no value for 1 more. The tests of the method as it's run here weren't blind: the calculation, and our rules for which values count, were refined after results on those cases had been seen, though nothing was fitted to them."}, "values": {"host_band_gap_eV": 1.34, "stable_charges": [1, 0, -1], "transition_levels": [{"charges": "+1/0", "above_valence_band_eV": 0.59, "below_conduction_band_eV": 0.76}, {"charges": "0/-1", "above_valence_band_eV": 1.09, "below_conduction_band_eV": 0.25}], "capture_of_a_carrier": {"charge_before": 1, "captures": "electron", "zero_phonon_line_eV": 0.76, "relaxation_energy_eV": null, "mean_phonon_energy_meV": null, "huang_rhys_factor": null, "classical_barrier_to_nonradiative_capture_eV": null, "emission_peak_if_radiative_eV": null, "emission_width_at_300_K_eV": null}}}, "DD-RSH-CAM": {"method": {"name": "DD-RSH-CAM supercell at one k-point, with the atoms relaxed from where r²SCAN+rVV10 left them after a search in PBEsol, and corrected for its size, with r²SCAN+rVV10's changes of energy in a larger supercell of 96 atoms at four k-points", "program": "Our DFT code, after the semilocal runs in VASP 6.6.1, with our own scripts for the search, the relaxations and the size correction", "known_error": "As it's run here, against 9 measured levels of interstitials (all in Si or Ge), this method was 0.23 eV off on average, or 20% of the gap (54% at worst), and mostly too high, where guessing mid-gap is 26% off. Any that it didn't find in the gap (2) count as at its edge. That missed our pass mark, since it lacked over a fifth of the levels. It gave no value for 1 more. The tests of the method as it's run here weren't blind: the calculation, and our rules for which values count, were refined after results on those cases had been seen, though nothing was fitted to them."}, "values": {"host_band_gap_eV": 1.42, "stable_charges": [1, 0, -1], "transition_levels": [{"charges": "+1/0", "above_valence_band_eV": 0.65, "below_conduction_band_eV": 0.78}, {"charges": "0/-1", "above_valence_band_eV": 1.11, "below_conduction_band_eV": 0.31}], "capture_of_a_carrier": {"charge_before": 1, "captures": "electron", "zero_phonon_line_eV": 0.78, "relaxation_energy_eV": null, "mean_phonon_energy_meV": null, "huang_rhys_factor": null, "classical_barrier_to_nonradiative_capture_eV": null, "emission_peak_if_radiative_eV": null, "emission_width_at_300_K_eV": null}}}}, "agreement": "The functionals r²SCAN+rVV10, HSE06 and DD-RSH-CAM agree that this defect can turn positive (a donor level) or negative (an acceptor level), and that it is stable at a charge of +1, 0 and −1. A level counts here however deep it is, and needn't dope the crystal. Of the levels that can be compared, (+1/0) differs most: r²SCAN+rVV10, HSE06 and DD-RSH-CAM put it 33%, 44% and 46% of the way up their gaps, and differ by 13% of the gap. These results aren't independent: the hybrids start from r²SCAN+rVV10's structures and spins, or from each other's, and try no other charge, and r²SCAN+rVV10 takes HSE06's band edges.", "formation_energy_from_the_elements_in_mid_gap": {"about": "The guest comes from its element at 0 K, and any atom that it replaces returns to its own, so no compound limits their chemical potentials. The Fermi level is in the middle of HSE06's gap, and each method has its own lowest charge there. The elements have r²SCAN's structures and magnetic orders in each method, but for weak moments and moves worth under 0.05 eV, and any change that r²SCAN found in a larger supercell is added in each. Unless it's noted otherwise, the r²SCAN and rev-vdW-DF2 values are VASP's, shifted by our DFT code's difference from it on single points in r²SCAN. The HSE06 value comes from the same code and supercells as its levels, with no dispersion forces. The rev-vdW-DF2 value comes from single points in VASP on r²SCAN's structures and spins, at each charge within 0.5 eV of the lowest in r²SCAN. HSE06's and rev-vdW-DF2's formation energies haven't been checked against measurements. The charge in mid-gap is 0 in r²SCAN+rVV10, 0 in HSE06, +1 in rev-vdW-DF2.", "r²SCAN+rVV10": {"program": "VASP, shifted towards our DFT code", "charge": 0, "energy_eV": 3.49}, "HSE06": {"program": "our DFT code", "charge": 0, "energy_eV": 3.66, "by_charge_with_fermi_level_at_valence_band_top_eV": {"+1": 3.08, "0": 3.66, "−1": 4.75}}, "rev-vdW-DF2": {"program": "VASP, shifted towards our DFT code", "charge": 1, "energy_eV": 3.44}, "agreement": {"on_the_sign": "they agree", "spread_eV": 0.22, "spread_as_percent_of_the_mean_size": 6}}, "explaining_quantities": {"about": "These are for the first supercell, and the charges that came out stable, except those whose energy is only an estimate. Each functional relaxes from the last one's structure, and stops once it's predicted to gain under 8 meV more (16 in r²SCAN, after its first step), so distances may be a few hundredths of an Å off its own minimum, or still the last one's. One k-point can split bonds that should be equal, by as much as 6% for a soft centre in a narrow gap, and so a splitting of that size doesn't show a real distortion. A guest's move off its site may be false too. Orbitals are Kohn–Sham ones at the supercell's one k-point, which misses the band edges, and count from that functional's own valence-band top with no correction for the cell's charge, so they aren't transition levels. The nearest atoms needn't all be bonded.", "host_band_edges_on_r²SCAN+rVV10's_structure_with_the_mean_potentials_aligned": {"r²SCAN+rVV10": {"valence_band_top_eV": 0.0, "conduction_band_bottom_eV": 1.02}, "HSE06": {"valence_band_top_eV": -0.25, "conduction_band_bottom_eV": 1.08}}, "host_static_permittivity_in_r²SCAN_principal_values": [11.1, 11.1, 11.2], "r²SCAN+rVV10": {"moments_and_shares": "within VASP's atomic spheres", "by_charge": {"+1": {"nearest_atoms_Å": {"Al": [2.0], "As": [2.09], "Sb": [2.33, 2.33]}, "largest_move_of_a_host_atom_Å": 1.24, "the_cell's_moment_μB": 0, "highest_filled_orbital": {"eV": -0.2, "percent_on_the_guest": 11}, "lowest_empty_orbital": {"eV": 1.38, "percent_on_the_guest": 7}}, "0": {"nearest_atoms_Å": {"As": [1.92], "Al": [2.07, 2.11], "Sb": [3.5]}, "largest_move_of_a_host_atom_Å": 0.82, "the_cell's_moment_μB": 1, "moment_on_the_guest_μB": 0.1, "highest_filled_orbital": {"eV": 0.08, "percent_on_the_guest": 22}, "lowest_empty_orbital": {"eV": 0.88, "percent_on_the_guest": 18}}, "-1": {"nearest_atoms_Å": {"As": [1.97], "Al": [2.07, 2.08, 3.35]}, "largest_move_of_a_host_atom_Å": 1.04, "the_cell's_moment_μB": 0, "highest_filled_orbital": {"eV": 0.46, "percent_on_the_guest": 18}, "lowest_empty_orbital": {"eV": 1.58, "percent_on_the_guest": 16}}}}, "HSE06": {"moments_and_shares": "Hirshfeld's and Voronoi's, in our DFT code", "by_charge": {"+1": {"nearest_atoms_Å": {"Al": [1.99], "As": [2.09], "Sb": [2.32, 2.32]}, "largest_move_of_a_host_atom_Å": 1.24, "the_cell's_moment_μB": 0, "highest_filled_orbital": {"eV": -0.23, "percent_on_the_guest": 8}, "lowest_empty_orbital": {"eV": 1.73, "percent_on_the_guest": 2}}, "0": {"nearest_atoms_Å": {"As": [1.91], "Al": [2.08, 2.11], "Sb": [3.53]}, "largest_move_of_a_host_atom_Å": 0.83, "the_cell's_moment_μB": 1, "moment_on_the_guest_μB": 0.15, "highest_filled_orbital": {"eV": 0.08, "percent_on_the_guest": 18}, "lowest_empty_orbital": {"eV": 1.27, "percent_on_the_guest": 16}}, "-1": {"nearest_atoms_Å": {"As": [1.96], "Al": [2.07, 2.08, 3.34]}, "largest_move_of_a_host_atom_Å": 1.05, "the_cell's_moment_μB": 0, "highest_filled_orbital": {"eV": 0.42, "percent_on_the_guest": 14}, "lowest_empty_orbital": {"eV": 1.93, "percent_on_the_guest": 8}}}}, "DD-RSH-CAM": {"moments_and_shares": "Hirshfeld's and Voronoi's, in our DFT code", "by_charge": {"+1": {"nearest_atoms_Å": {"Al": [1.99], "As": [2.09], "Sb": [2.32, 2.32]}, "largest_move_of_a_host_atom_Å": 1.24, "the_cell's_moment_μB": 0, "highest_filled_orbital": {"eV": -0.24, "percent_on_the_guest": 8}, "lowest_empty_orbital": {"eV": 1.79, "percent_on_the_guest": 2}}, "0": {"nearest_atoms_Å": {"As": [1.92], "Al": [2.08, 2.11], "Sb": [3.53]}, "largest_move_of_a_host_atom_Å": 0.83, "the_cell's_moment_μB": 1, "moment_on_the_guest_μB": 0.15, "highest_filled_orbital": {"eV": 0.07, "percent_on_the_guest": 17}, "lowest_empty_orbital": {"eV": 1.33, "percent_on_the_guest": 16}}, "-1": {"nearest_atoms_Å": {"As": [1.96], "Al": [2.07, 2.08, 3.35]}, "largest_move_of_a_host_atom_Å": 1.05, "the_cell's_moment_μB": 0, "highest_filled_orbital": {"eV": 0.4, "percent_on_the_guest": 14}, "lowest_empty_orbital": {"eV": 2.0, "percent_on_the_guest": 7}}}}}, "structure": {"host": {"relaxed_in": "r²SCAN+rVV10", "relaxed_by": "our DFT code", "cell": {"a": 4.179, "c": 5.918}, "sites": [["Al", "2g", 0, 0.5, 0.2691], ["Sb", "1a", 0, 0, 0], ["As", "1c", 0.5, 0.5, 0.5]], "starting_structure": "an ordered model of a disordered alloy, made by putting other elements into a structure from the Materials Project or the Crystallography Open Database and relaxing it with the learned potential PET-OMat"}, "defect_in_r²SCAN+rVV10": {"supercell_vectors_Å": [[-4.179, -8.358, -5.918], [4.179, -8.358, 5.918], [-8.358, 4.179, 5.918]], "the_16_nearest_atoms_from_the_guest_by_charge_Å": {"+1": [["Al", 1.75, 0.02, 0.98], ["As", -1.5, 0.0, 1.46], ["Sb", 0.56, -1.92, -1.19], ["Sb", 0.55, 1.93, -1.19], ["Al", -3.67, 0.03, 0.29], ["Al", -1.38, -2.05, 2.92], ["Al", -1.41, 2.06, 2.92], ["Al", -1.45, -2.07, -2.9], ["Al", -1.43, 2.1, -2.92], ["Al", 0.69, 4.05, 0.41], ["Al", 0.78, -4.04, 0.4], ["As", 3.68, -0.01, 2.19], ["Sb", -3.5, 2.1, -1.31], ["Sb", -3.54, -2.07, -1.3], ["Al", 2.73, -2.0, -2.8], ["Al", 2.73, 2.02, -2.79]], "0": [["As", 1.28, 1.41, -0.19], ["Al", 0.66, -1.53, 1.23], ["Al", -1.52, 0.63, -1.32], ["Sb", -1.34, -1.34, 2.94], ["Al", 0.81, 3.22, 1.35], ["Sb", -1.35, -1.35, -3.03], ["As", 0.84, -3.57, -0.07], ["As", -3.6, 0.78, -0.02], ["Al", 3.25, 0.86, -1.52], ["Al", -3.4, -1.31, 1.31], ["Al", -1.22, -3.42, -1.42], ["Sb", 2.81, -1.31, 2.78], ["Sb", -1.29, 2.76, -2.93], ["Sb", -1.31, 2.86, 2.86], ["Sb", 2.85, -1.29, -2.95], ["Al", -3.45, 2.88, 1.31]], "-1": [["As", 1.16, 1.48, -0.56], ["Al", 0.66, -1.55, 1.2], ["Al", -1.6, 0.56, -1.2], ["Al", 0.81, 2.99, 1.27], ["Sb", -1.36, -1.4, -2.96], ["Sb", -1.33, -1.46, 2.96], ["Al", 3.28, 0.78, -1.39], ["As", 0.83, -3.65, -0.03], ["As", -3.7, 0.68, 0.04], ["Al", -3.41, -1.41, 1.34], ["Al", -1.22, -3.52, -1.42], ["Sb", -1.31, 2.65, -2.89], ["Sb", -1.29, 2.74, 2.85], ["Sb", 2.8, -1.41, 2.79], ["Sb", 2.87, -1.36, -2.88], ["Al", -3.47, 2.78, 1.35]]}}}, "notes": {"on all the methods": ["Charges from +3 to −1 were calculated, in a supercell of 48 atoms whose images lie 11.1 Å apart. There, at one mean-value k-point, away from Γ, VASP relaxed 182 defect structures with PBEsol, and then, with r²SCAN+rVV10, the best at each charge that the defect held. A relaxation stops, often at its first step in the second functional, once it is predicted to gain under 4 meV more in the first or 8 meV in the second (16 after its first step), and that gain is counted. One that runs out of steps may have up to 50 meV left. The size correction (after Kumagai and Oba) uses a static permittivity of 11.1 to 11.2 by axis. Of the structures in PBEsol, 108 began from random places, at charges of +3, +2, +1, 0 and −1, and nine of these came to no usable end. An earlier best structure at each such charge was also relaxed further in PBEsol, towards a tolerance of 0.2 meV. Where PBEsol left other forms near the best there, the lowest few were relaxed in r²SCAN+rVV10 too. Last, five in PBEsol began from the best structure of a nearby charge. That stage, with its finds carried to nearby charges, lowered the first supercell's own state by 0.11 eV at +1, 0.43 eV at 0 and 0.27 eV at −1. Since the first supercell's size can decide between close structures, three more of them, at charges of +2, +1 and −1, were relaxed in r²SCAN+rVV10 in a larger one too. No clearly lower state came of that.", "Only its likeliest places and some random ones were calculated, so a lower one may have been missed.", "A guest that takes a host atom's site, and leaves that atom between the others, can count as this defect too, but the search often misses such forms. The values aren't compared with those of the two as separate defects, which may cost less.", "Only the nearest neighbours are listed, so longer bonds may be left out.", "Every value leaves out spin–orbit coupling, which in r²SCAN+rVV10 narrows the host's gap by 0.17 eV (17%).", "The host was relaxed with its symmetry kept. On a coarser k-mesh that both codes took, VASP's gap with the supercell's PAW files differs from our DFT code's in HSE06 by +0.025 eV (+1.9%), and in DD-RSH-CAM by +0.101 eV (+7.2%). The conduction-band bottom is set by our DFT code's gap, so depths below it from VASP's cells would change by as much against VASP's own.", "DD-RSH-CAM's share of exact exchange comes from the electronic permittivity in r²SCAN, and wasn't made self-consistent. Fitted to the screening in the random-phase approximation on r²SCAN's bands, its inverse range is 1.17 Å⁻¹.", "The search can still miss a lower structure. In 91 settled defects of a random sample, twelve further random starting structures at each charge that they held lowered the least energy at some Fermi level by over 0.1 eV in 11, in r²SCAN's first supercell. The median of those falls was 0.4 eV (17% of the gap), and the largest 1.9 eV. Counting unstable charges too, 27 of 424 states fell by over 0.1 eV. This record's search had one more round than was tested there, and how often that still misses a structure wasn't measured.", "At a charge of +1, 0 and −1, the search's last stage replaced its earlier state, for a gain of under 0.5 eV. That earlier state could still be the lower in a larger supercell or a hybrid.", "To scale any error here, 0.1 eV is 7.5% of this crystal's gap in HSE06. The tests and other runs of ours that the methods' notes cite mostly used earlier builds of the programs."], "on r²SCAN+rVV10": ["Aligned by the mean electrostatic potential, HSE06's valence-band top lies 0.25 eV below r²SCAN+rVV10's, and its conduction-band bottom 0.06 eV above r²SCAN+rVV10's, whose gap is 1.02 eV with the supercell's settings. Unless it is said below, a deep level stays put while those edges move, so its depth changes by that edge's shift.", "With r²SCAN+rVV10, VASP also relaxed the states that are stable or nearly so in a larger supercell, of 96 atoms whose images lie 14.5 Å apart, and corrected them likewise. That changed their energies by 0.00 eV at +2, +0.05 eV at +1, −0.01 eV at 0 and +0.07 eV at −1. In that cell they and the perfect crystal were last relaxed with four k-points in place of one, which by itself changed their energies by up to 0.10 eV. The results include those changes, while the structures and the relaxation that follows a capture are the first cell's. Any other charge takes the change of the nearest one that was repeated. Counting from the valence-band top, the first cell alone gave (+1/0) at 0.50 eV; (0/−1) at 1.10 eV.", "At a charge of +1, it has 1 Al at 2.00 Å, 1 As at 2.09 Å and 2 Sb at 2.33 Å, and one Al atom has moved 1.2 Å away from it. At a charge of 0, with one unpaired electron and 67% of the atoms' spin on one As and one B, it has 1 As at 1.92 Å and 2 Al at 2.07 to 2.11 Å, and one As atom has moved 0.8 Å away from it. At a charge of −1, it has 1 As at 1.97 Å and 2 Al at 2.07 Å, and one As atom has moved 1.0 Å away from it.", "At a charge of +3 it or the atoms near it can rearrange, but the best such structure that was found misses being stable by 0.72 eV where it comes nearest: it has 1 As at 2.04 Å and 2 Sb at 2.27 Å, and one Al atom has moved 2.2 Å away from it.", "These energies put the crystal 37 meV per atom above its competing phases of other formulas, so it is taken as level with them, which narrows the chemical potentials' range or fixes them. From its element at 0 K, whatever else that would form, it costs 0.06 eV less.", "At a charge of +1 the defect can capture an electron from the conduction-band bottom, which frees 0.89 eV. The atoms then rearrange, by 14.8 amu^½ Å in mass-weighted distance. An atom moves by 1.5 Å or more, even to the nearest copy of the final structure. Any error in HSE06's gap passes into these energies. With the atoms held, the captured electron's level lies near its band as the supercell's own run has that, which needn't be at the edge from which these energies count. So it may be mixed with that band's states, which would weaken the forces, and the relaxation energy, the phonons' energy, the Huang–Rhys factor, the barrier and any emission aren't settled. One pair of parabolas doesn't describe so long a move, so the phonons' energy, the Huang–Rhys factor and the barrier can't be trusted. In our tests of an earlier version of this method in GaN, emission peaks were 0.15 to 0.9 eV too low, or 4 to 26% of its gap. This capture's relaxation rests on one k-point in the first supercell, and has no usable check on more. ", "These numbers aren't settled, and are only for information. With the Fermi level at the valence-band top, the formation energy came out at 3.83 eV at a charge of +3.", "The chemical potentials rest on energies at 0 K in r²SCAN+rVV10, by our DFT code, of the elements, the host and any competing phases, each relaxed within its symmetry and searched for lower magnetic states in small cells. Those phases were picked from lists of known and predicted crystals by earlier calculations and learned potentials' estimates, so one may have been missed. Unmeasured cells that seem to be only the host with a little of the guest weren't counted.", "The potentials depend on a compound of which our lists have no measured structure. If it isn't really so stable, the defect would usually cost less."], "on HSE06": ["Our DFT code then relaxed the perfect cell and five of the defect's structures in HSE06, on the same lattice but without dispersion forces. The perfect cell's atoms moved by up to 0.01 Å, which gained 0.01 eV, and the defect's structures were given the same moves beforehand. The valence-band top and the gap of 1.34 eV are HSE06's by our DFT code for the crystal's own cell, whose atoms were relaxed likewise, but on a k-mesh and with its symmetry kept. That widened the gap by 0.01 eV.", "At each structure's end our DFT code searched for a lower electronic state, with the net spin free. The atoms were held in that search, so it can miss a state that is lower only once they have moved. For the states that count it found none more than 0.03 eV lower.", "With r²SCAN+rVV10, VASP also relaxed the states that are stable or nearly so in a larger supercell, of 96 atoms whose images lie 14.5 Å apart, and corrected them likewise. That changed their energies by 0.00 eV at +2, +0.05 eV at +1, −0.01 eV at 0 and +0.07 eV at −1. In that cell they and the perfect crystal were last relaxed with four k-points in place of one, which by itself changed their energies by up to 0.10 eV. HSE06 wasn't run in that cell, and its energies at those charges are given the same changes. Any other charge takes the change of the nearest one that was repeated.", "As the Fermi level rises through the gap, the defect's charge goes from +1 to 0, then −1. (+1/0) lies 0.59 eV above the valence-band top and 0.76 eV below the conduction-band bottom. (0/−1) lies 1.09 eV above the valence-band top and 0.25 eV below the conduction-band bottom.", "Counting from the valence-band top, the study from r²SCAN+rVV10's energies, in HSE06's gap of 1.33 eV on r²SCAN's structure, has (+1/0) at 0.44 eV; (0/−1) at 1.18 eV.", "At a charge of +1, it has 1 Al at 1.99 Å, 1 As at 2.09 Å and 2 Sb at 2.32 Å, and one Al atom has moved 1.2 Å away from it. At a charge of 0, with one unpaired electron and 41% of the atoms' spin on one As, it has 1 As at 1.91 Å and 2 Al at 2.08 to 2.11 Å, and one As atom has moved 0.8 Å away from it. At a charge of −1, it has 1 As at 1.96 Å and 2 Al at 2.08 Å, and one As atom has moved 1.0 Å away from it.", "At a charge of +3 it can rearrange, but the best such structure that was found misses being stable by 0.42 eV where it comes nearest: it has 1 As at 2.03 Å and 2 Sb at 2.26 Å, and one Al atom has moved 2.2 Å away from it.", "The defect's own relaxation in HSE06 gained 0.02 eV at +3, 0.01 eV at +2, 0.01 eV at +1, 0.02 eV at 0 and 0.01 eV at −1.", "At a charge of +1 the defect can capture an electron from the conduction-band bottom, which frees 0.76 eV. The atoms then rearrange, by 14.9 amu^½ Å in mass-weighted distance. An atom moves by 1.5 Å or more, even to the nearest copy of the final structure. Any error in HSE06's gap passes into these energies. With the atoms held, the captured electron's level lies near its band as the supercell's own run has that, which needn't be at the edge from which these energies count. So it may be mixed with that band's states, which would weaken the forces, and the relaxation energy, the phonons' energy, the Huang–Rhys factor, the barrier and any emission aren't settled. One pair of parabolas doesn't describe so long a move, so the phonons' energy, the Huang–Rhys factor and the barrier can't be trusted. This hybrid's light, as it's calculated here, wasn't checked against measurement. This capture's relaxation rests on one k-point in the first supercell, and has no usable check on more. ", "The search can miss holes that are trapped on separate anions, and the hybrid was given a further start for them only where its notes say so, on one choice of atoms. So a state with several holes may lie lower than any here, by some tenths of an eV or more, which would move or add levels on the valence band's side."], "on DD-RSH-CAM": ["Our DFT code then relaxed the perfect cell and five of the defect's structures in DD-RSH-CAM, on the same lattice but without dispersion forces. The perfect cell's atoms moved by up to 0.01 Å, which gained 0.01 eV, and the defect's structures were given the same moves beforehand. The valence-band top and the gap of 1.42 eV are DD-RSH-CAM's by our DFT code for the crystal's own cell, whose atoms were relaxed likewise, but on a k-mesh and with its symmetry kept. That widened the gap by 0.01 eV. DD-RSH-CAM's share of exact exchange falls from 100% at short range to 11% at long range, which is the inverse of the crystal's electronic permittivity, and is half way between at 0.4 Å.", "At each structure's end our DFT code searched for a lower electronic state, with the net spin free. The atoms were held in that search, so it can miss a state that is lower only once they have moved. For the states that count it found none more than 0.03 eV lower.", "With r²SCAN+rVV10, VASP also relaxed the states that are stable or nearly so in a larger supercell, of 96 atoms whose images lie 14.5 Å apart, and corrected them likewise. That changed their energies by 0.00 eV at +2, +0.05 eV at +1, −0.01 eV at 0 and +0.07 eV at −1. In that cell they and the perfect crystal were last relaxed with four k-points in place of one, which by itself changed their energies by up to 0.10 eV. DD-RSH-CAM wasn't run in that cell, and its energies at those charges are given the same changes. Any other charge takes the change of the nearest one that was repeated.", "As the Fermi level rises through the gap, the defect's charge goes from +1 to 0, then −1. (+1/0) lies 0.65 eV above the valence-band top and 0.78 eV below the conduction-band bottom. (0/−1) lies 1.11 eV above the valence-band top and 0.31 eV below the conduction-band bottom.", "Counting from the valence-band top, the study from r²SCAN+rVV10's energies, in HSE06's gap of 1.3 eV, has (+1/0) at 0.44 eV; (0/−1) at 1.18 eV. That puts (+1/0) 0.89 eV and (0/−1) 0.16 eV below HSE06's conduction-band bottom.", "At a charge of +1, it has 1 Al at 1.99 Å, 1 As at 2.09 Å and 2 Sb at 2.32 Å, and one Al atom has moved 1.2 Å away from it. At a charge of 0, with one unpaired electron and 41% of the atoms' spin on one As, it has 1 As at 1.92 Å and 2 Al at 2.08 to 2.11 Å, and one As atom has moved 0.8 Å away from it. At a charge of −1, it has 1 As at 1.96 Å and 2 Al at 2.08 Å, and one As atom has moved 1.0 Å away from it.", "At a charge of +3 it can rearrange, but the best such structure that was found misses being stable by 0.26 eV where it comes nearest: it has 1 As at 2.04 Å and 2 Sb at 2.26 Å, and one Al atom has moved 2.2 Å away from it.", "The defect's own relaxation in DD-RSH-CAM gained 0.01 eV at +3, 0.01 eV at +2, 0.01 eV at +1, 0.01 eV at 0 and 0.01 eV at −1.", "At a charge of +1 the defect can capture an electron from the conduction-band bottom, which frees 0.78 eV. The atoms then rearrange, by 14.9 amu^½ Å in mass-weighted distance. An atom moves by 1.5 Å or more, even to the nearest copy of the final structure. Any error in DD-RSH-CAM's gap passes into these energies. With the atoms held, the captured electron's level lies near its band as the supercell's own run has that, which needn't be at the edge from which these energies count. So it may be mixed with that band's states, which would weaken the forces, and the relaxation energy, the phonons' energy, the Huang–Rhys factor, the barrier and any emission aren't settled. One pair of parabolas doesn't describe so long a move, so the phonons' energy, the Huang–Rhys factor and the barrier can't be trusted. This hybrid's light, as it's calculated here, wasn't checked against measurement. This capture's relaxation rests on one k-point in the first supercell, and has no usable check on more. ", "The search can miss holes that are trapped on separate anions, and the hybrid was given a further start for them only where its notes say so, on one choice of atoms. So a state with several holes may lie lower than any here, by some tenths of an eV or more, which would move or add levels on the valence band's side."]}, "run_times": ["HSE06 single point, with a search for lower states, in our DFT code, 2 runs (48 to 49 atoms): 158 to 320 s each on 8 vCPUs (AMD EPYC, Intel Xeon).", "HSE06 relaxation, with a search for lower states, in our DFT code, 7 runs (48 to 49 atoms): 196 to 669 s each on 8 vCPUs (AMD EPYC, Intel Xeon).", "HSE06 band edges of the host in our DFT code (4 atoms): 5 s on 16 vCPUs (AMD EPYC).", "HSE06 relaxation of the host's own cell in our DFT code (4 atoms): 9 s on 8 vCPUs (AMD EPYC).", "HSE06 band edges of the host in our DFT code (4 atoms): 7 s on 8 vCPUs (AMD EPYC).", "DD-RSH-CAM single point, with a search for lower states, in our DFT code, 2 runs (48 to 49 atoms): 194 to 199 s each on 8 vCPUs (AMD EPYC, Intel Xeon).", "DD-RSH-CAM relaxation, with a search for lower states, in our DFT code, 7 runs (48 to 49 atoms): 241 to 767 s each on 8 vCPUs (AMD EPYC, Intel Xeon).", "DD-RSH-CAM band edges of the host in our DFT code (4 atoms): 6 s on 16 vCPUs (AMD EPYC).", "DD-RSH-CAM relaxation of the host's own cell in our DFT code (4 atoms): 16 s on 8 vCPUs (Intel Xeon).", "DD-RSH-CAM band edges of the host in our DFT code (4 atoms): 11 s on 8 vCPUs (AMD EPYC).", "HSE06 single point of a reference in our DFT code (12 atoms): 18 s on 8 vCPUs (AMD EPYC).", "r²SCAN+rVV10 single point, with a search for lower states, in our DFT code, 4 runs (48 to 49 atoms): 29 to 66 s each on 8 vCPUs (AMD EPYC, Intel Xeon).", "r²SCAN+rVV10 single point of a reference in our DFT code (12 atoms): 4 s on 8 vCPUs (AMD EPYC).", "G₀W₀ of the host in our DFT code (4 atoms): 9 s on 16 vCPUs (AMD EPYC).", "G₀W₀ of a doped supercell in our DFT code, 2 runs (49 atoms): 48 to 99 s each on 16 vCPUs (AMD EPYC, Intel Xeon)."]}